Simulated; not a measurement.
{"material": "amorphous Ta₆₈Hf₁₈Y₁₄ oxide", "family": "amorphous high-κ oxides", "design": {"base": "Ta", "second": "Hf", "second_percent": 18, "third": "Y", "third_percent": 14, "fourth": null, "fourth_percent": 0, "nitrogen": 0}, "nominal_atomic_percent": {"Hf": 5.5, "O": 69.42, "Ta": 20.8, "Y": 4.28}, "method": "One cell of this glass, which learned potentials quenched from the melt and DFT then relaxed. One cell's values scatter about the glass's. Springs kept the hot anions from pairing. So fast a quench leaves more disorder than a real glass has, and the composition may really crystallise or unmix. VASP then calculated the cells in r²SCAN+rVV10 at one k-point, without spin. A learned potential proposes how the ions follow a strain or a field, and directions in which it slides are pinned. That can leave one cell's modulus a fifth too high. The moduli are Voigt's averages, an upper bound. Neighbours are counted within 1.32 times the cation's usual distance to its three nearest anions, and their means are over the cations. The mean bond length averages each kind of bond's median. The formation energy is from the elements' crystals and molecules, with no correction. The electrons' responses are plain r²SCAN's. The spectrum is of independent electrons on a finer mesh, with the empty bands raised by HSE06's shift. Tauc's line is fitted where α is 30,000 to 200,000 per cm, and no gap is given where it ends well below the cells' lowest transitions. The index is at 633 nm, from ε∞ in a finite field, with that spectrum's dispersion.", "check_against_measurements": {"summary": "Against measurements on dense films and bulk glasses of oxides and oxynitrides, this method's mean error, and its root-mean-square error in a change, were: density 1% low and 5% (45 cases); Young's modulus 18% low and 21% (29 cases); index 1% high and 3% (34 cases); dielectric constant κ 3% low and 37% (76 cases); Tauc gap 13% low and 23% (31 cases, and 1 with no value). Over amorphous materials of all sorts, they were 1% high and 2% for 50 bond lengths, and 1% high and 13% for 53 coordination numbers. No formation energy or thermal conductivity was compared.", "properties": {"density": {"bar": "met", "least_change_taken_as_resolved": "12%"}, "Young's modulus": {"bar": "missed, with an error in a change of 21% (23% among films), against a bar of 11% and 64% for predicting no change", "least_change_taken_as_resolved": "26%"}, "refractive index": {"bar": "missed, with an error in a change of 4.1% among films, against a bar of 3.5% and 19% for predicting no change", "least_change_taken_as_resolved": "7%"}, "dielectric constant κ": {"bar": "missed, with an error in a change of 37% (45% among films), against a bar of 15% and 90% for predicting no change", "least_change_taken_as_resolved": "57%"}, "Tauc gap": {"bar": "missed, with an error in a change of 23%, against a bar of 9% and 39% for predicting no change", "least_change_taken_as_resolved": "26%"}, "mean bond length": {"bar": "missed, with an error in a change of 2.7% among films, against a bar of 2% and 22% for predicting no change", "least_change_taken_as_resolved": "4%"}, "mean coordination number": {"bar": "missed, with an error in a change of 13% (15% among films), against a bar of 10% and 69% for predicting no change", "least_change_taken_as_resolved": "17%"}}}, "atoms_in_the_cell": {"Hf": 5, "O": 70, "Ta": 21, "Y": 5}, "density_g_per_cm3": 7.92, "youngs_modulus_gpa": 117.54, "mean_coordination": 6.129, "mean_bond_length_angstrom": 2.071, "formation_energy_ev_per_atom": -3.267, "static_dielectric_constant": 17.045, "refractive_index": 2.115, "tauc_gap_ev": 4.547, "bulk_modulus_gpa": 114.682, "shear_modulus_gpa": 44.215, "electronic_dielectric_constant": 4.304, "hse06_gap_between_levels_at_gamma_ev": 4.447, "failures": [], "structure_from_the_learned_potential": {"cubic_cell_side_angstrom": 11.079, "positions_angstrom": {"Hf": [[4.294, 1.97, 3.097], [1.254, 2.573, 3.468], [5.335, 4.417, 9.451], [2.754, 1.239, 6.355], [5.328, 1.355, 10.556]], "O": [[10.418, 10.424, 8.225], [10.633, 5.966, 10.586], [4.669, 8.58, 5.501], [9.612, 10.263, 1.355], [1.783, 4.684, 0.033], [3.945, 4.055, 2.725], [2.541, 1.704, 2.122], [10.944, 7.589, 1.64], [7.341, 4.284, 9.992], [7.827, 11.039, 8.074], [5.564, 6.019, 2.816], [8.109, 6.815, 0.391], [2.955, 2.361, 4.641], [8.437, 1.614, 2.4], [3.032, 5.539, 5.695], [1.675, 9.908, 2.008], [10.855, 8.812, 10.588], [3.567, 8.344, 7.942], [2.153, 10.607, 5.272], [0.623, 3.87, 5.197], [7.685, 4.279, 1.521], [9.114, 5.201, 8.877], [2.022, 9.993, 9.659], [6.256, 2.467, 8.915], [9.517, 3.274, 0.029], [2.28, 8.046, 4.41], [5.344, 5.217, 0.264], [1.274, 7.164, 9.002], [4.598, 0.156, 3.84], [10.744, 0.557, 10.528], [0.775, 0.969, 7.08], [0.869, 4.528, 8.461], [8.789, 8.162, 2.705], [2.474, 3.098, 7.333], [3.393, 10.632, 7.353], [7.093, 8.224, 7.683], [9.402, 0.686, 5.651], [9.997, 7.823, 8.234], [7.138, 8.443, 4.772], [0.026, 2.256, 1.88], [4.727, 8.499, 10.436], [8.369, 6.358, 5.354], [10.036, 5.088, 1.683], [0.419, 1.037, 4.368], [9.377, 2.391, 8.594], [7.317, 2.376, 6.66], [7.302, 9.211, 1.013], [5.409, 10.971, 8.919], [9.016, 4.214, 6.561], [4.617, 1.725, 6.826], [7.15, 10.757, 3.296], [3.805, 0.117, 10.853], [3.537, 5.087, 8.8], [10.509, 6.667, 4.224], [1.392, 2.072, 9.595], [5.116, 8.734, 2.683], [7.114, 0.721, 0.096], [5.265, 2.38, 1.235], [1.041, 9.001, 6.922], [10.823, 9.356, 4.12], [6.149, 2.979, 3.56], [9.397, 3.71, 3.867], [8.525, 9.032, 9.957], [9.383, 9.233, 6.106], [6.419, 4.981, 7.703], [6.419, 0.001, 5.742], [4.001, 2.915, 10.033], [2.153, 6.978, 1.983], [1.3, 4.671, 2.766], [0.089, 5.868, 6.621]], "Ta": [[9.882, 5.076, 5.125], [9.465, 3.121, 1.916], [6.209, 0.918, 7.354], [2.843, 9.085, 6.226], [10.782, 6.15, 8.558], [5.79, 4.285, 2.035], [1.698, 4.611, 6.546], [9.08, 8.075, 4.507], [1.085, 8.52, 2.964], [9.275, 8.475, 0.65], [0.754, 5.749, 1.306], [0.616, 8.949, 8.937], [7.916, 3.665, 8.049], [10.933, 10.807, 5.687], [2.342, 3.788, 9.553], [3.963, 9.706, 9.29], [5.654, 9.673, 4.148], [7.876, 10.94, 1.537], [10.81, 1.227, 8.86], [8.526, 9.334, 8.099], [8.828, 5.084, 10.938]], "Y": [[7.714, 1.579, 4.567], [3.334, 5.971, 3.53], [1.65, 0.464, 0.502], [6.318, 6.978, 6.273], [5.87, 7.537, 0.992]]}}, "structure_relaxed_by_dft": {"cubic_cell_side_angstrom": 10.947, "positions_angstrom": {"Hf": [[4.624, 1.203, 3.023], [2.04, 2.903, 3.207], [5.106, 4.7, 9.269], [2.5, 1.465, 6.024], [5.303, 1.566, 10.396]], "O": [[10.252, 10.202, 8.032], [10.308, 5.793, 10.514], [4.65, 8.523, 5.558], [9.49, 10.196, 1.384], [1.679, 4.589, 0.072], [3.787, 4.301, 2.464], [2.93, 1.508, 2.003], [10.737, 7.538, 1.564], [6.929, 3.966, 10.075], [7.544, 10.708, 7.586], [5.666, 5.463, 3.95], [7.947, 6.866, 0.297], [3.592, 2.146, 4.4], [8.578, 1.671, 2.436], [3.797, 6.149, 6.064], [1.7, 9.646, 1.94], [10.722, 8.58, 10.337], [2.946, 8.358, 7.956], [1.72, 10.481, 5.206], [2.272, 4.612, 4.698], [7.063, 4.673, 1.563], [8.605, 5.127, 9.074], [1.785, 9.978, 9.521], [6.223, 2.342, 8.646], [9.34, 3.229, 0.341], [2.274, 7.985, 4.401], [5.05, 5.905, 10.7], [1.116, 6.677, 8.853], [4.025, 10.379, 3.707], [10.511, 0.527, 10.466], [0.727, 0.892, 7.077], [0.38, 4.063, 8.737], [8.605, 8.026, 2.603], [2.225, 3.221, 7.132], [3.349, 10.595, 7.061], [6.945, 7.837, 7.573], [9.651, 0.576, 5.152], [9.844, 7.53, 8.081], [7.096, 8.339, 4.735], [0.421, 1.966, 1.932], [4.591, 8.679, 10.111], [8.3, 6.158, 5.182], [9.58, 5.139, 1.815], [1.1, 2.191, 4.728], [9.162, 2.27, 8.572], [7.33, 2.417, 6.51], [7.189, 9.314, 0.964], [5.273, 0.081, 8.726], [9.244, 4.494, 6.924], [4.409, 1.88, 6.771], [6.525, 10.904, 2.904], [3.727, 0.296, 10.632], [3.204, 5.035, 8.437], [10.524, 6.582, 4.217], [1.483, 1.86, 9.527], [5.072, 8.03, 2.771], [7.189, 0.881, 10.803], [5.415, 2.265, 1.369], [0.887, 8.671, 6.686], [10.62, 9.164, 4.057], [6.084, 2.663, 3.786], [9.355, 3.592, 4.102], [8.364, 9.033, 9.785], [9.227, 9.018, 6.049], [6.318, 4.895, 7.589], [6.13, 0.151, 5.353], [3.982, 3.111, 9.954], [1.943, 6.652, 2.166], [0.649, 4.323, 2.577], [0.453, 5.572, 6.51]], "Ta": [[9.847, 5.06, 5.186], [9.9, 3.082, 2.134], [5.984, 1.004, 7.101], [2.78, 9.015, 6.115], [10.369, 5.692, 8.427], [5.661, 4.068, 2.642], [2.332, 5.019, 6.513], [8.991, 7.92, 4.367], [1.03, 8.328, 2.939], [9.136, 8.482, 0.554], [0.502, 5.687, 1.215], [0.724, 8.508, 8.71], [7.724, 3.528, 8.144], [10.8, 10.37, 5.945], [2.114, 3.666, 9.419], [3.729, 9.913, 9.104], [5.568, 9.352, 4.056], [7.796, 0.121, 1.395], [10.654, 1.133, 8.797], [8.289, 9.04, 7.907], [8.383, 4.981, 0.136]], "Y": [[7.843, 1.534, 4.558], [3.569, 6.23, 3.711], [1.575, 0.431, 0.58], [6.107, 6.56, 6.039], [5.777, 7.68, 0.658]]}}, "run_times": ["melt and quench on the learned potential PET-MAD-S 1.6, 6 runs (98 to 102 atoms): 3,745 to 5,703 s each on 4 vCPUs (Intel Xeon).", "r²SCAN+rVV10 relaxation in VASP, 6 runs (98 to 102 atoms): 320 to 2,792 s each on 16 vCPUs (AMD EPYC, Intel Xeon).", "r²SCAN response to a field in VASP, 4 runs (98 to 102 atoms): 1,035 to 2,921 s each on 16 vCPUs (AMD EPYC, Intel Xeon).", "r²SCAN+rVV10 force constants in VASP, 4 runs (98 to 102 atoms): 418 to 856 s each on 16 vCPUs (AMD EPYC).", "r²SCAN+rVV10 elastic constants in VASP, 6 runs (98 to 102 atoms): 650 to 1,613 s each on 16 vCPUs (AMD EPYC, Intel Xeon).", "HSE06 levels in VASP, 4 runs (98 to 102 atoms): 186 to 432 s each on 16 vCPUs (AMD EPYC, Intel Xeon).", "r²SCAN optical spectrum in VASP, 4 runs (98 to 102 atoms): 627 to 836 s each on 16 vCPUs (AMD EPYC, Intel Xeon).", "r²SCAN response to a field in VASP (again, by damped steps, as the Born charges had missed their sum rule) (102 atoms): 5,066 s on 16 vCPUs (AMD EPYC)."]}